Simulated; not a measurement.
{"formula": "KMnGa2(PO4)3·2H2O", "space_group": "C2/c", "property": "magnetic ordering temperature, exchange couplings and magnons", "method": {"name": "r²SCAN+U (U = 1.7 eV on Mn) fit to collinear orders' energies, with a classical Monte Carlo", "program": "The DFT code and UppASD 6.0.2", "known_error": "On oxides and fluorides with a U it was mostly too low, and came within a quarter of the measured ordering temperature for 7 of 9 in our first test but only 1 of 11 in a second, where it gave 0.1 to 2 times the measured one, and it was far too high for a ferromagnetic iodide."}, "notes": ["These values belong to the calculated collinear order, which may well not be the real one, and another order would have others.", "The couplings are from the energies of collinear orders, with the relaxed crystal held. 15 runs were made, in cells of up to 100 atoms. The k-meshes have 9 to 18 points.", "The model leaves out anisotropy, which can hold a collinear order against a small gain.", "The Curie–Weiss temperature is much rougher than an ordering temperature, and can have the wrong sign where couplings compete.", "A coupling's neighbours are the number of such pairs that an atom of its first site has, on average.", "With the same couplings, quantum spins S would have mean-field and Curie–Weiss temperatures (S + 1)/S times as large as these classical ones.", "With a U the couplings and magnons may still be too strong. Classical spins order too low, which can hide that in the temperature.", "The remaining notes are on the crystal's structure and ground state.", "In our tests on oxides of divalent Mn or Ni, the gap in r²SCAN with a U was mostly too narrow, by up to 1.8 eV.", "r²SCAN+U can choose the wrong magnetic order, or give one to a crystal that really has none."], "caution": "Some of these results are doubtful; see the notes after them.", "structure": {"cell": {"a": 13.552, "b": 10.124, "c": 8.869, "beta": 107.56}, "sites": [["K", "4e", 0, 0.1382, 0.25], ["Mn", "4e", 0, 0.7829, 0.25], ["Ga", "8f", 0.1693, 0.4264, 0.5683], ["H", "8f", 0.144, 0.2661, 0.0576], ["H", "8f", 0.1504, 0.1175, 0.0126], ["P", "4e", 0, 0.4966, 0.25], ["P", "8f", 0.2125, 0.1261, 0.6802], ["O", "8f", 0.0591, 0.4036, 0.3833], ["O", "8f", 0.0704, 0.4065, 0.6955], ["O", "8f", 0.1046, 0.0964, 0.6877], ["O", "8f", 0.1027, 0.1918, 1.0015], ["O", "8f", 0.204, 0.4081, 0.1607], ["O", "8f", 0.2299, 0.0432, 0.5447], ["O", "8f", 0.2341, 0.2732, 0.6591]], "relaxed_in": "r²SCAN+U (U = 1.7 eV on Mn)", "starting_structure": "a measured one from the Crystallography Open Database"}, "values": {"curie_temperature_K": null, "mean_field_temperature_K": null, "curie_weiss_temperature_K": -0.15, "model_keeps_the_order": false, "magnon_bandwidth_meV": null, "mean_spins_with_what_they_induce_μB": {"Mn": 5.0}, "chief_couplings": [{"pair": "Mn–Mn", "distance_Å": 6.24, "neighbours": 2, "J_meV": -0.01}, {"pair": "Mn–Mn", "distance_Å": 6.92, "neighbours": 2, "J_meV": 0.0}, {"pair": "Mn–Mn", "distance_Å": 7.24, "neighbours": 2, "J_meV": 0.0}, {"pair": "Mn–Mn", "distance_Å": 8.46, "neighbours": 4, "J_meV": 0.0}, {"pair": "Mn–Mn", "distance_Å": 8.87, "neighbours": 2, "J_meV": 0.0}, {"pair": "Mn–Mn", "distance_Å": 9.17, "neighbours": 2, "J_meV": 0.0}]}, "ground_state": {"method": "r²SCAN+U", "program": "dft", "energy_above_hull_meV_per_atom": 0, "magnetic_order": "ferromagnetic", "kind_of_order_is_decided_in_this_method": false}, "notes_on_the_results": {"notes": ["They are fitted to E = −Σ J e·e over pairs of unit vectors, so a positive J favours parallel spins. There are 6 couplings, out to 9.2 Å, which take in those of longer bonds. The fit misses the energies by 0.00 meV per spin, where those energies span 0.04 meV per spin.", "All of one atom's couplings add up to: Mn −0.04 meV.", "Cooled in UppASD, the model ends in a spiral with a period of about 7.9 Å, 0.04 meV per spin below this order. In that state the Mn–Mn pairs at 6.24 Å that are parallel in this order have a mean cosine of −0.98, and the Mn–Mn pairs at 8.46 Å that are parallel in this order have a mean cosine of −0.31.", "In a classical Monte Carlo (UppASD) the cooled state orders at 0.04 K, against 0.12 K in mean field. Since that state isn't the collinear order that was calculated, neither of its temperatures is given as a value.", "The remaining notes are on the crystal's structure and ground state.", "The magnetic order is undecided, since the lowest states are too close to rank with confidence.", "The gap depends on the order: in r²SCAN+U and on the same k-points, another state, with opposed spins and no net moment, has a gap that is 0.07 eV wider."]}, "run_times": {"this_property": ["r²SCAN+U single point, 15 runs (spin-polarised): from 16 s (50 atoms, 18 k-points) to 32 s (100 atoms, 12 k-points) on 16 vCPUs (AMD EPYC), summing to 6.3 min.", "UppASD, classical Heisenberg Monte Carlo temperature scan with the model's ground state (2 spins and 14 couplings per cell, supercells of some thousands of spins): 20 s on 16 vCPUs (Intel Xeon).", "Together these used 1.8 vCPU-hours."]}}